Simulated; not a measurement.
{"formula": "Pu2Al3Ge", "space_group": "R-3m", "property": "relaxed structure and formation energy", "method": {"name": "r²SCAN", "program": "dft", "known_error": "On compounds of Pa to Cm in our tests, with or without rVV10, it missed over 50 measured formation enthalpies by 0.07 to 0.08 eV per atom and 147 volumes by 2.2% on average."}, "notes": ["A learned potential took the relaxation's first steps, and DFT finished it. No distortion of lower symmetry was looked for, except any that an order of spins or orbitals brings, so the crystal may be unstable against one.", "The values with spin–orbit coupling rest on a further run, with no atom moved and the spins started along c. All the others leave it out. With Pa to Cm we haven't tested the coupling's effect on the formation energy against measurement, and it can differ much between functionals and between programs.", "The hull is built from a list of measured and predicted phases of these elements, in the same method. Most of those were relaxed by a learned potential and then loosely by DFT, which in a few left the potential's cell as it was.", "In our tests the cohesive energies of Th to Cm missed by up to 1 eV per atom.", "The density takes Pu's mass number as 244.", "The states at the Fermi level are averaged over about 0.1 eV.", "Our list of phases has no other structure of this formula, so none was compared.", "A partly filled 5f shell has several states in r²SCAN, and a calculation can end in one that is up to 0.1 eV per atom above the lowest, with another gap and another ranking of the magnetic orders. In our tests, r²SCAN's volumes for metals with moments on plutonium ran from 6% too small to 10% too large.", "The moments on plutonium are the spins alone, without the orbital moment, which opposes the spin and is usually as large or larger. The real moments on plutonium, and their order, may be quite different, and in many such metals they vanish. With five 5f electrons plutonium's real moment is about 1 μB at most, and with six it is zero, so a larger spin here doesn't mean a larger real moment.", "Plutonium has no stable isotope, so this crystal is radioactive.", "DFT can miss strong correlation in the 5f bands of plutonium, so the real states at the Fermi level may be quite different.", "r²SCAN can give a metal moments that are too large, or that the real one lacks, and can choose the wrong order."], "caution": "Some of these results are doubtful; see the notes after them.", "structure": {"cell": {"a": 5.489, "c": 13.632}, "sites": [["Pu", "6c", 0, 0, 0.3767], ["Al", "9d", 0.5, 0, 0.5], ["Ge", "3a", 0, 0, 0]], "relaxed_in": "r²SCAN", "before_relaxation": {"source": "a calculated one from the Alexandria database", "space_group": "R-3m", "cell": {"a": 5.457, "c": 13.788}, "sites": [["Pu", "6c", 0, 0, 0.3754], ["Al", "9d", 0.5, 0, 0.5], ["Ge", "3a", 0, 0, 0]]}}, "values": {"formation_energy_eV_per_atom": -0.521, "energy_above_hull_meV_per_atom": 0, "cohesive_energy_eV_per_atom": 4.04, "band_gap_eV": 0.0, "states_at_fermi_level_per_eV_per_atom": 0.77, "unenhanced_sommerfeld_coefficient_mJ_per_K2_per_mol_of_atoms": 1.81, "density_g_per_cm3": 8.99, "volume_Å3_per_atom": 19.76, "magnetic_order": "antiferromagnetic", "kind_of_order_is_decided_in_this_method": true, "net_moment_μB_per_formula_unit": 0.0, "formation_energy_with_spin_orbit_eV_per_atom": -0.51, "band_gap_with_spin_orbit_eV": 0.0, "states_at_fermi_level_with_spin_orbit_per_eV_per_atom": 0.83, "dimensions_of_bonding": 3, "is_polar": false, "nearest_neighbours_Å": {"Al–Al": 2.74, "Al–Ge": 2.77, "Pu–Al": 3.22}, "neighbours": {"Pu": "9 Al (6 at 3.22 and 3 at 3.27 Å), 3 Ge at 3.22 Å and 4 Pu (1 at 3.36 and 3 at 3.38 Å)", "Al": "4 Al at 2.74 Å, 2 Ge at 2.77 Å and 6 Pu (4 at 3.22 and 2 at 3.27 Å) [icosahedron]", "Ge": "6 Al at 2.77 Å and 6 Pu at 3.22 Å [icosahedron]"}, "lowest_mixture_of_other_formulas": [{"formula": "PuAl2", "space_group": "Fd-3m", "share_of_atoms": 0.5, "formation_energy_eV_per_atom": -0.478, "structure_is_from": "the Materials Project"}, {"formula": "PuAlGe", "space_group": "I4/mmm", "share_of_atoms": 0.5, "formation_energy_eV_per_atom": -0.546, "structure_is_from": "Alexandria"}], "energy_above_that_mixture_meV_per_atom": -8}, "notes_on_the_results": {"notes": ["The formation energy is relative to distorted δ-Pu (not its usual form, antiferromagnetic in r²SCAN, unlike the real metal), fcc Al and diamond Ge.", "The relaxed crystal is itself among the listed phases, one from Alexandria.", "In its magnetic order, a distortion strains the crystal by up to 0.6% and shifts atoms by up to 0.01 Å, which is averaged out in the structure that is given."]}, "run_times": {"relaxation_and_ground_state": ["The learned potential PET-OMat, first guess at the structure, which DFT may not use (6 atoms): 9 s on 4 vCPUs (AMD EPYC).", "r²SCAN single point, 7 runs (spin-polarised): from 16 s (6 atoms, 108 k-points) to 81 s (6 atoms, 320 k-points, light settings) on 4 vCPUs, summing to 6.3 min.", "r²SCAN single point, 6 runs (12 atoms, spin-polarised): from 28 s (200 k-points, light settings) to 2.1 min (392 k-points) on 16 vCPUs, summing to 5.2 min.", "r²SCAN relaxation (6 atoms, 7×7×7 k-mesh, spin-polarised, 5 steps): 48 s on 4 vCPUs (Intel Xeon 6975P-C).", "r²SCAN relaxation, 2 runs (12 atoms, spin-polarised, 5 steps): 64 s (196 k-points) and 2.5 min (160 k-points) on 16 vCPUs (Intel Xeon).", "r²SCAN single point with band energies (12 atoms, 392 k-points, bands at 272 k-points, spin-polarised): 2.7 min on 16 vCPUs (Intel Xeon).", "r²SCAN single point with density of states (12 atoms, 72 k-points, 576-point k-mesh for the density of states, spin-polarised): 68 s on 16 vCPUs (Intel Xeon).", "r²SCAN+SOC single point with density of states (12 atoms, 72 k-points, 576-point k-mesh for the density of states): 8.8 min on 16 vCPUs (Intel Xeon).", "Together these used 6.2 vCPU-hours."]}}